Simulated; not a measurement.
{"formula": "Bi2ZnVO6", "space_group": "Cm", "property": "band gap", "method": {"name": "HSE06, without phonons or spin–orbit coupling, but for the values that name the coupling", "program": "dft", "known_error": "In our tests on seven magnetic oxides of Ti or V, HSE06's gap was 0.9 to 2.2 eV wider than the measured one."}, "notes": ["Whether the gap is direct is judged in the zone of the magnetic cell, which is twice as large as the crystal's primitive cell and folds its bands.", "Excitations within a partly filled d shell can absorb light far below this gap.", "That is with the moments along c, and is only an estimate, since a magnet's band edges may be other states in the two methods.", "The remaining notes are on the crystal's structure and ground state.", "r²SCAN+U can choose the wrong magnetic order, or give one to a crystal that really has none.", "A U can give moments to a compound with one d electron that really has none, as it does the metal SrVO₃, and VO₂, whose ions really pair."], "values": {"band_gap_eV": 2.53, "gap_type": "indirect", "least_direct_gap_eV": 2.7, "band_gap_with_spin_orbit_eV": 2.27, "sizes_of_the_largest_moments_within_atomic_spheres_μB": {"V": 0.72}}, "structure": {"cell": {"a": 7.605, "b": 7.467, "c": 6.011, "beta": 127.64}, "sites": [["Bi", "4b", 0, 0.2367, 0], ["Zn", "2a", 0.0541, 0, 0.5527], ["V", "2a", 0.5629, 0, 0.5966], ["O", "2a", 0.3922, 0, 0.7305], ["O", "2a", 0.3851, 0, 0.2432], ["O", "2a", 0.8702, 0, 0.7045], ["O", "2a", 0.8988, 0, 0.1598], ["O", "4b", 0.1351, 0.2531, 0.7267]], "relaxed_in": "r²SCAN+U (U = 1 eV on V)", "starting_structure": "a calculated one from the Alexandria database"}, "ground_state": {"method": "r²SCAN+U", "program": "dft", "energy_above_hull_meV_per_atom": 28, "band_gap_eV": 1.44, "band_gap_with_spin_orbit_eV": 1.17, "magnetic_order": "antiferromagnetic"}, "notes_on_the_results": {"notes": ["The gap with spin–orbit coupling is HSE06's, less the 0.26 eV that the coupling takes from the gap in r²SCAN+U on this structure."]}, "run_times": {"this_property": ["HSE06 single point with band energies (20 atoms, 36 k-points, bands at 6 k-points, spin-polarised): 39 s on 16 vCPUs (AMD EPYC)."]}}